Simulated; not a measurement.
{"formula": "Gd", "space_group": "Fm-3m", "property": "magnetic ground state among collinear orders", "method": {"name": "r²SCAN", "program": "dft", "known_error": "On compounds whose moments are Gd's in our tests, it told rightly whether a magnet has a net moment or is an antiferromagnet in 74 of 88, and gave a net moment to 14 of the 68 antiferromagnets. Its competing phases and elements may have used any of our builds. Put on one zero, their energies agreed within 0.13 meV per atom in nine of ten, but about one magnetic run in fifty ended in another state."}, "notes": ["The moments are spins alone, and a site's is that within a sphere whose radius is about 0.4 of its atom's shortest bond.", "r²SCAN can choose the wrong magnetic order in a metal."], "caution": "Some of these results are doubtful; see the notes after them.", "structure": {"cell": {"a": 5.184}, "sites": [["Gd", "4a", 0, 0, 0]], "relaxed_in": "r²SCAN", "starting_structure": "a calculated one from the Materials Project"}, "values": {"magnetic_order": "antiferromagnetic", "kind_of_order_is_decided_in_this_method": true, "net_moment_μB_per_formula_unit": 0.0, "site_moments_μB": {"Gd": [7.64, -7.64]}, "list_of_orders": [{"order": "parallel spins", "energy_meV_per_magnetic_atom": 0}, {"order": "the ground state's order (spins opposed in 1/4 of the Gd–Gd pairs at 3.66 Å and half at 5.17 Å)", "energy_meV_per_magnetic_atom": 11.1}, {"order": "spins opposed in 2/3 of the Gd–Gd pairs at 3.66 Å and 1/3 at 5.17 Å", "energy_meV_per_magnetic_atom": 42}, {"order": "spins opposed in half of the Gd–Gd pairs at 3.66 Å and all at 5.17 Å", "energy_meV_per_magnetic_atom": 63}]}, "measured": ["Measured on Gd (α): saturation moment per atom 7.63 μB (near 0 K).", "Measured on Gd (P63/mmc): saturation moment per atom 7.56 μB (extrapolated to 0 K)."], "ground_state": {"method": "r²SCAN", "program": "dft", "energy_above_hull_meV_per_atom": 64}, "notes_on_the_results": {"notes": ["By their coarse meshes of k-points, the list's energies can be several meV off.", "Another structure of this formula, a measured one (COD 9010991) in space group P6_3/mmc, lies 64 meV per atom below the crystal.", "Spins are opposed in 1/4 of the Gd–Gd pairs at 3.67 Å and in half at 5.18 Å. The spins form (111) layers 3.0 Å apart, two up and two down.", "This is the lowest state found from five collinear starts. The list's distances and energies, per Gd, are from rougher runs with fewer k-points, on the structure relaxed from parallel spins. With the two compared states relaxed and with the full k-points, this state lies 4.3 meV per Gd below parallel spins. The list leaves out further states, from +80 up.", "In its magnetic order, a distortion strains the crystal by up to 0.5% and shifts atoms by up to 0.08 Å, which is averaged out in the structure that is given."]}}